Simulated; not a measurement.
{"formula": "Sr2PaCl8", "space_group": "C2/m", "property": "magnetic ground state among collinear orders", "method": {"name": "r²SCAN+rVV10", "program": "dft", "known_error": "On compounds of Ce, Yb and the actinides in our tests, it told rightly whether a magnet has a net moment or is an antiferromagnet in 29 of 41, and gave moments to 30 of 43 that have no magnetic order. Its competing phases and elements may have used any of our builds. Put on one zero, their energies agreed within 0.13 meV per atom in nine of ten, but about one magnetic run in fifty ended in another state."}, "notes": ["The moments are spins alone, and a site's is that within a sphere whose radius is about 0.4 of its atom's shortest bond.", "The values with spin–orbit coupling rest on a further run, with no atom moved and the spins started along c. All the others leave it out.", "Few compounds of Pa have been made, so a missing competing phase is likelier than usual.", "A partly filled 5f shell has several states in r²SCAN, and a calculation can end in one that is up to 0.1 eV per atom above the lowest, with another gap and another ranking of the magnetic orders.", "The moments on protactinium are the spins alone, without the orbital moment, which opposes the spin and is usually as large or larger. The real moments on protactinium, and their order, may be quite different, or they may vanish.", "r²SCAN puts the filled 5f levels of protactinium too high and the empty ones too low, so the real gap may be much wider than r²SCAN's, as it was by 1.5 to 2 eV in our tests of three dioxides.", "With spin–orbit coupling a gap in r²SCAN+rVV10 is usually too narrow, so it needn't be nearer the real one than the gap without."], "caution": "Some of these results are doubtful; see the notes after them.", "values": {"magnetic_order": "ferromagnetic", "kind_of_order_is_decided_in_this_method": false, "net_moment_μB_per_formula_unit": 1.0, "magnetisation_T": 0.036, "site_moments_μB": {"Pa": 0.92}, "with_spin_orbit": {"sizes_of_spin_moments_μB": {"Pa": 0.84}, "net_spin_moment_μB_per_formula_unit": 0.93}, "without_it_on_the_same_k_points": {"sizes_of_spin_moments_μB": {"Pa": 0.92}, "net_spin_moment_μB_per_formula_unit": 1.0}, "list_of_orders": [{"order": "spins opposed in none of the Pa–Pa pairs at 5.91 Å and all at 7.76 Å", "energy_meV_per_magnetic_atom": -0.1}, {"order": "spins opposed in none of the Pa–Pa pairs at 5.91 Å and half at 7.76 Å", "energy_meV_per_magnetic_atom": 0.0}, {"order": "parallel spins", "energy_meV_per_magnetic_atom": 0}, {"order": "spins opposed in all of the Pa–Pa pairs at 5.91 Å and none at 7.76 Å", "energy_meV_per_magnetic_atom": 0.1}]}, "structure": {"cell": {"a": 12.327, "b": 9.432, "c": 5.914, "beta": 108.96}, "sites": [["Sr", "4i", 0.3469, 0, 0.6278], ["Pa", "2a", 0, 0, 0], ["Cl", "4i", 0.1283, 0, 0.7276], ["Cl", "4i", 0.4085, 0, 0.1877], ["Cl", "8j", 0.1481, 0.1936, 0.2515]], "relaxed_in": "r²SCAN+rVV10", "starting_structure": "a calculated one from the Alexandria database"}, "ground_state": {"method": "r²SCAN+rVV10", "program": "dft", "energy_above_hull_meV_per_atom": 55}, "notes_on_the_results": {"notes": ["By their coarse meshes of k-points, the list's energies can be several meV off.", "The lowest orders that were compared lie within 1 meV per magnetic atom of each other, so in this method the crystal would order only below about 10 K, if at all, unless other pairs of spins couple more strongly.", "The magnetic order is undecided, since the lowest states are too close to rank with confidence. One of them has opposed spins and no net moment, and the values are for another.", "No state is clearly lower than this one, of those found from seven collinear starts. The list's distances and energies, per Pa, are from rougher runs with fewer k-points, on the structure relaxed from parallel spins. With the full k-points, and relaxed only where that promised a gain, the best other state lies 0.1 meV per Pa lower. That is so slight that parallel spins are shown by convention. The gap depends on the order: in r²SCAN+rVV10 and on the same k-points, another state, with opposed spins and no net moment, has a gap that is 0.07 eV wider. The list leaves out further states, from +0.2 up."]}}